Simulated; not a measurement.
{"material": "amorphous SiO₂/largely crystalline HfO₂ with an oxide layer of 50% Ga and 50% Sc", "family": "dipole layers between amorphous silica and largely crystalline hafnia", "design": {"dopant": "Ga", "codopant": "Sc", "share": 50}, "added_cations_1e14_per_cm2": {"Ga": 3.63, "Sc": 3.63}, "method": "Learned potentials made this structure. NEP89 quenched the two films, and PET-MAD relaxed them, and then, with every mass set to 25 u, melted the middle of the stack at 5000 K, held it at 3200 K for 4.5 ps, cooled it to 1400 K in 9 ps and then to 100 K, and relaxed it. r²SCAN at 500 eV (PAW, Γ point, dipole correction) then relaxed it for up to 12 steps, towards 0.12 eV/Å. Atoms tagged 0 stayed where the potentials put them, and those tagged 2 moved as one body. The undoped stacks' and crystalline oxides' values were calculated beforehand in the DFT code, with the same PAW files. A threshold shift is the vacuum step of a blank, which is the same stack with a layer of HfO₂, less this stack's.", "check_against_measurements": "This method missed its check: for six elements, differences between mean shifts were 0.32 V off, where 0.25 was allowed and predicting no change gives 0.44. That supports a large change's direction, and not its size. The other quantities are unchecked. No measured shift was compared for Ga. Measured with Sc alone, in other stacks: −0.05 V for a whole film of its oxide, with fixed charge taken out (Adachi et al., ECS Transactions 11(4), 157, 2007).", "limits": "There is no silicon channel, gate metal or fixed charge, and the layer was put at the interface by hand. The potentials have no explicit long-range electrostatics. PET-MAD's energies favour large dipoles more than r²SCAN's do, so it probably exaggerates differences between layers. The slab's free faces can set its gap. The melt's height is fixed by an assumed volume for each oxide, which the added thickness mostly repeats.", "note": "This is one small glass. Its step scatters from glass to glass by 0.6 to 1.2 V, depending on the layer, so only the mean of many is a prediction. A state's shares are as the DFT code divides it among the atoms, and another division would give other shares.", "zero_of_the_shifts": "The blank only adds HfO₂ to HfO₂, which should shift nothing, yet its vacuum step lies 0.26 ± 0.05 V from that of the stack with no layer, for an unknown cause. So the zero of these shifts is unsure by about that much, and those from the blank were mostly more negative than the measured ones. This layer's mean shift is negative from the blank and positive from the stack with no layer, so the calculation doesn't show which way it moves a threshold.", "threshold_shift_of_all_cells_V": {"mean": -0.052, "standard_error": 0.061, "cells": 126, "mean_from_the_stack_with_no_layer": 0.207}, "r2SCAN": {"vacuum_step_hafnia_less_silica_eV": -2.116, "slab_gap_eV": 3.653, "highest_filled_state_shares": {"O": 0.96, "Si": 0.02, "Hf": 0.01, "Sc": 0.01, "Ga": 0.01}, "lowest_empty_state_shares": {"O": 0.26, "Si": 0.0, "Hf": 0.15, "Sc": 0.58, "Ga": 0.01}, "threshold_shift_V": 1.165, "largest_force_left_eV_per_angstrom": 0.076, "dopants": {"Ga": {"effective_coordination_number": 4.35, "oxygen_bond_angstrom": 1.892, "share_of_its_oxygens_on_Si": 0.29, "share_of_its_oxygens_on_Hf": 0.76}, "Sc": {"effective_coordination_number": 5.45, "oxygen_bond_angstrom": 2.132, "share_of_its_oxygens_on_Si": 0.29, "share_of_its_oxygens_on_Hf": 0.76}}, "Si_O_Si_bridges": 42, "oxygens_on_one_Si": 12, "O_O_bonds": 0}, "structure_from_the_learned_potentials": {"cell_angstrom": [10.5, 10.5, 28.0], "elements": "O O O O Si O O Si O O O Si O O Si O O Si O O O O O O O O O O Si O Si O Si O O Si O Si O O O O Si O Si O O Si O O Si Si Si O O Si O O O O O Si Si O Si Si O Si Si Si O O O O O O O O O O Hf Hf Hf Hf Hf O Hf O O Hf Hf O O O O O O O O Hf O O O Hf Hf O Hf O O Hf Hf O Hf O O Hf O O O O O O Hf O O Hf Hf Hf O O Hf Hf Hf O Hf O O O O O O O O O Sc Ga O O O Sc O Sc Sc O O O Ga O O Ga O O O Ga", "tags": "01000010101100001000110010110110011101110110101010101000111111100011011021212121222121112212122222112212122111122221211112211211211122221111122111111111111111111111", "positions_angstrom": [[1.927, 1.31, 7.493], [7.733, 9.81, 12.703], [3.949, 4.829, 5.721], [0.362, 1.265, 5.372], [1.901, 1.433, 5.86], [4.692, 8.739, 5.237], [6.408, 6.635, 11.727], [2.369, 4.428, 5.851], [1.858, 3.16, 12.372], [0.579, 6.617, 7.295], [0.717, 5.969, 11.8], [5.038, 6.002, 12.524], [9.398, 4.539, 7.072], [5.057, 4.369, 7.922], [8.849, 8.543, 5.917], [2.846, 0.21, 5.345], [2.205, 8.753, 11.066], [0.757, 1.27, 8.609], [10.086, 7.746, 5.196], [2.122, 8.178, 5.716], [9.997, 9.832, 11.38], [8.716, 5.521, 11.159], [7.41, 8.107, 5.284], [7.438, 3.297, 8.298], [5.43, 2.331, 9.556], [5.612, 6.641, 6.531], [4.438, 8.112, 9.561], [4.741, 9.024, 12.096], [5.364, 5.053, 6.491], [9.883, 2.34, 12.012], [2.262, 2.995, 13.98], [6.166, 9.104, 7.355], [8.04, 3.655, 6.821], [2.129, 4.589, 14.473], [0.131, 4.987, 9.394], [8.62, 7.884, 9.06], [9.86, 1.13, 7.804], [0.904, 2.173, 11.483], [1.139, 2.087, 14.704], [0.856, 2.344, 9.837], [2.357, 2.89, 5.298], [7.977, 9.016, 10.011], [7.26, 5.872, 10.559], [6.804, 4.389, 6.01], [9.02, 2.907, 13.297], [1.598, 4.3, 7.307], [1.564, 0.704, 11.752], [5.981, 8.136, 6.048], [7.6, 0.887, 10.627], [1.528, 5.65, 5.097], [5.967, 1.069, 10.416], [9.491, 1.085, 6.217], [6.038, 3.668, 8.992], [8.904, 10.156, 5.766], [3.611, 9.394, 7.543], [0.962, 7.053, 5.778], [5.366, 1.358, 11.886], [9.979, 7.414, 9.829], [7.515, 6.676, 9.168], [0.988, 10.31, 9.317], [6.316, 4.63, 10.244], [8.384, 10.058, 11.208], [3.779, 8.207, 11.083], [8.875, 8.168, 7.491], [4.966, 9.235, 8.434], [0.256, 5.11, 7.81], [3.774, 6.692, 11.762], [10.188, 5.983, 10.6], [3.306, 9.262, 5.944], [1.072, 9.911, 10.88], [5.39, 10.402, 9.459], [8.444, 2.309, 5.997], [2.512, 6.663, 22.841], [9.649, 5.511, 19.198], [2.508, 1.414, 22.844], [9.298, 7.675, 17.836], [6.01, 9.103, 22.9], [9.204, 2.421, 17.941], [4.257, 1.453, 20.89], [0.743, 6.855, 14.576], [9.51, 5.292, 21.37], [4.26, 2.706, 22.474], [0.761, 7.955, 22.472], [9.844, 7.782, 15.747], [7.759, 7.956, 22.471], [8.127, 7.756, 14.587], [9.697, 4.399, 17.513], [9.975, 9.735, 15.094], [7.759, 1.456, 20.889], [0.76, 2.705, 22.472], [0.54, 1.419, 18.715], [2.511, 9.104, 22.903], [2.497, 8.2, 19.031], [0.762, 4.177, 21.084], [0.756, 1.454, 20.888], [2.51, 3.854, 22.901], [9.509, 6.66, 22.842], [7.757, 6.705, 20.887], [1.276, 8.055, 16.775], [2.567, 9.528, 17.43], [6.008, 6.662, 22.842], [9.51, 3.851, 22.895], [2.525, 5.603, 19.324], [2.512, 0.042, 21.375], [7.673, 6.662, 18.651], [6.01, 1.413, 22.844], [6.01, 5.292, 21.371], [8.886, 1.73, 14.414], [1.065, 5.522, 17.143], [7.254, 5.984, 15.188], [4.475, 1.415, 18.782], [7.76, 9.428, 21.084], [6.01, 0.042, 21.374], [9.511, 9.1, 22.895], [6.011, 3.854, 22.898], [7.778, 1.09, 18.574], [4.258, 6.703, 20.885], [4.446, 0.2, 17.129], [5.729, 5.483, 19.167], [6.246, 2.459, 18.248], [3.848, 5.542, 17.128], [4.26, 4.176, 21.084], [4.26, 7.954, 22.472], [0.994, 3.277, 18.194], [6.141, 4.329, 15.562], [7.76, 2.706, 22.472], [5.936, 9.056, 17.069], [5.656, 4.236, 17.468], [4.26, 9.426, 21.085], [3.847, 3.117, 17.942], [5.644, 2.708, 13.283], [4.171, 6.946, 18.768], [9.512, 0.042, 21.372], [0.764, 9.428, 21.085], [2.51, 5.291, 21.371], [7.76, 4.178, 21.083], [6.024, 0.15, 19.264], [7.673, 4.784, 17.818], [9.724, 4.252, 13.842], [9.496, 0.207, 19.28], [2.554, 0.499, 19.113], [9.51, 1.41, 22.844], [0.759, 6.703, 20.887], [7.493, 3.288, 12.903], [7.917, 0.138, 14.777], [4.4, 0.492, 15.096], [4.838, 4.444, 12.682], [0.975, 0.363, 17.12], [5.522, 6.651, 13.975], [0.783, 7.007, 18.735], [2.716, 10.145, 15.285], [2.295, 6.419, 15.811], [6.231, 8.52, 13.25], [4.067, 8.135, 17.017], [6.042, 1.326, 14.741], [7.531, 10.389, 16.961], [0.932, 0.37, 15.214], [6.698, 7.048, 16.757], [6.036, 8.014, 18.874], [2.465, 4.364, 17.966], [9.121, 5.687, 15.958], [3.715, 2.298, 14.26], [5.762, 9.37, 15.036], [0.616, 5.345, 13.483]]}, "structure_after_r2SCAN": {"cell_angstrom": [10.5, 10.5, 28.0], "elements": "O O O O Si O O Si O O O Si O O Si O O Si O O O O O O O O O O Si O Si O Si O O Si O Si O O O O Si O Si O O Si O O Si Si Si O O Si O O O O O Si Si O Si Si O Si Si Si O O O O O O O O O O Hf Hf Hf Hf Hf O Hf O O Hf Hf O O O O O O O O Hf O O O Hf Hf O Hf O O Hf Hf O Hf O O Hf O O O O O O Hf O O Hf Hf Hf O O Hf Hf Hf O Hf O O O O O O O O O Sc Ga O O O Sc O Sc Sc O O O Ga O O Ga O O O Ga", "tags": "01000010101100001000110010110110011101110110101010101000111111100011011021212121222121112212122222112212122111122221211112211211211122221111122111111111111111111111", "positions_angstrom": [[1.927, 1.31, 7.493], [7.628, 9.841, 12.559], [3.949, 4.829, 5.721], [0.362, 1.265, 5.372], [1.901, 1.433, 5.86], [4.692, 8.739, 5.237], [6.309, 6.619, 11.62], [2.369, 4.428, 5.851], [1.85, 3.191, 12.243], [0.579, 6.617, 7.295], [0.756, 5.943, 11.679], [4.915, 5.976, 12.384], [9.398, 4.539, 7.072], [5.057, 4.369, 7.922], [8.849, 8.543, 5.917], [2.846, 0.21, 5.345], [2.133, 8.752, 11.038], [0.757, 1.27, 8.609], [10.086, 7.746, 5.196], [2.122, 8.178, 5.716], [9.928, 9.819, 11.316], [8.698, 5.572, 11.181], [7.41, 8.107, 5.284], [7.438, 3.297, 8.298], [5.375, 2.296, 9.468], [5.612, 6.641, 6.531], [4.406, 8.093, 9.518], [4.646, 9.036, 12.023], [5.364, 5.053, 6.491], [9.835, 2.413, 11.899], [2.275, 2.99, 13.833], [6.166, 9.104, 7.355], [8.04, 3.655, 6.821], [2.203, 4.581, 14.333], [0.061, 4.959, 9.377], [8.586, 7.853, 9.032], [9.86, 1.13, 7.804], [0.865, 2.194, 11.417], [1.153, 2.079, 14.542], [0.87, 2.365, 9.794], [2.357, 2.89, 5.298], [7.903, 8.978, 9.96], [7.243, 5.835, 10.528], [6.804, 4.389, 6.01], [9.043, 2.948, 13.233], [1.598, 4.3, 7.307], [1.457, 0.706, 11.764], [5.981, 8.136, 6.048], [7.616, 0.91, 10.487], [1.528, 5.65, 5.097], [5.969, 1.093, 10.374], [9.491, 1.085, 6.217], [6.028, 3.639, 8.972], [8.904, 10.156, 5.766], [3.611, 9.394, 7.543], [0.962, 7.053, 5.778], [5.48, 1.451, 11.864], [9.953, 7.418, 9.802], [7.512, 6.617, 9.128], [0.976, 10.318, 9.31], [6.357, 4.544, 10.254], [8.33, 10.066, 11.098], [3.702, 8.212, 11.011], [8.875, 8.168, 7.491], [4.966, 9.235, 8.434], [0.256, 5.11, 7.81], [3.664, 6.688, 11.651], [10.158, 5.987, 10.554], [3.306, 9.262, 5.944], [1.01, 9.907, 10.862], [5.374, 10.375, 9.492], [8.444, 2.309, 5.997], [2.342, 6.584, 22.4], [9.42, 5.391, 18.732], [2.338, 1.335, 22.403], [9.187, 7.651, 17.492], [5.84, 9.024, 22.459], [9.027, 2.416, 17.544], [4.087, 1.374, 20.449], [0.753, 6.884, 14.26], [9.341, 5.213, 20.929], [4.09, 2.627, 22.033], [0.591, 7.876, 22.031], [9.761, 7.762, 15.346], [7.589, 7.877, 22.03], [7.983, 7.638, 14.208], [9.602, 4.365, 17.01], [9.875, 9.689, 14.682], [7.589, 1.377, 20.448], [0.59, 2.626, 22.032], [0.366, 1.391, 18.273], [2.341, 9.024, 22.462], [2.363, 8.137, 18.648], [0.592, 4.098, 20.643], [0.586, 1.375, 20.447], [2.341, 3.776, 22.46], [9.339, 6.581, 22.401], [7.588, 6.626, 20.446], [1.124, 8.05, 16.432], [2.411, 9.51, 17.05], [5.838, 6.583, 22.401], [9.34, 3.772, 22.454], [2.388, 5.504, 18.897], [2.343, -0.037, 20.934], [7.536, 6.624, 18.215], [5.84, 1.334, 22.403], [5.84, 5.213, 20.93], [8.852, 1.728, 14.279], [0.956, 5.536, 16.747], [7.146, 5.918, 14.957], [4.3, 1.394, 18.367], [7.59, 9.35, 20.643], [5.84, -0.037, 20.933], [9.341, 9.021, 22.454], [5.841, 3.775, 22.458], [7.632, 1.086, 18.189], [4.088, 6.624, 20.444], [4.266, 0.167, 16.764], [5.632, 5.39, 18.738], [6.069, 2.446, 17.919], [3.753, 5.505, 16.747], [4.09, 4.097, 20.643], [4.09, 7.875, 22.031], [0.832, 3.237, 17.708], [5.912, 4.223, 15.119], [7.591, 2.627, 22.031], [5.781, 9.09, 16.807], [5.463, 4.159, 17.049], [4.09, 9.348, 20.644], [3.656, 3.055, 17.481], [5.692, 2.848, 13.279], [4.028, 6.888, 18.37], [9.342, -0.038, 20.931], [0.594, 9.349, 20.644], [2.341, 5.212, 20.93], [7.59, 4.099, 20.642], [5.851, 0.075, 18.806], [7.478, 4.832, 17.114], [9.92, 4.13, 13.881], [9.334, 0.182, 18.86], [2.382, 0.459, 18.709], [9.341, 1.33, 22.404], [0.589, 6.624, 20.446], [7.55, 3.524, 12.94], [7.79, 0.156, 14.535], [4.321, 0.438, 14.721], [4.726, 4.416, 12.483], [0.802, 0.299, 16.723], [5.356, 6.617, 13.839], [0.628, 6.978, 18.317], [2.605, 10.076, 14.91], [2.312, 6.55, 15.479], [6.199, 8.439, 13.062], [3.9, 8.078, 16.618], [6.003, 1.34, 14.626], [7.439, 10.315, 16.643], [0.833, 0.323, 14.801], [6.601, 7.147, 16.406], [5.855, 7.946, 18.547], [2.298, 4.329, 17.472], [9.083, 5.759, 15.564], [3.71, 2.254, 14.077], [5.643, 9.381, 14.768], [0.686, 5.277, 13.323]]}, "run_times": ["melt and quench of 2 cells with the learned potential PET-MAD, 64 runs (164 atoms): 2,582 to 6,351 s each on 4 vCPUs (AMD EPYC, Intel Xeon).", "r²SCAN relaxation, 127 runs (164 atoms): 113 to 1,102 s each on 16 vCPUs (AMD EPYC, Intel Xeon).", "HSE06 single point, 4 runs (164 atoms): 692 to 893 s each on 16 vCPUs (AMD EPYC, Intel Xeon)."]}